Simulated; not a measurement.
{"material": "Im-3m Cr(100) on I4/mmm Sr₄P₂O(001)", "family": "metals on semiconductors and insulators", "design": {"substrate": "Sr4P2O", "film": "Cr", "fit": 1}, "method": "One abrupt interface between two stoichiometric slabs in vacuum, at 0 K, with the film strained to the substrate. Indices are on the axes of each space group's standard setting. Each crystal was relaxed beforehand in r²SCAN+rVV10 in VASP. The learned potential PET-MAD ranked its faces and endings, and with D3 chose the arrangement, and but for magnetic metals and some other magnets set the film's thinning and inner displacements and each slab's far face, which DFT holds as they are. r²SCAN+rVV10 in our DFT code (PAW, 480 eV, dipole correction) relaxed up to 6 Å on each side of the interface, and the same atoms of each slab alone, for up to three pairs of endings. The values are those of the pair with the highest work of separation less the cost of its two cuts, which is the potential's less what the bare slabs gain in DFT. Band edges are those of the unstrained bulk crystals in HSE06, plus any spin–orbit shift from r²SCAN in VASP, lined up by the atoms' potentials in each slab's middle, and followed to the interface along any field there.", "check_against_measurements": {"summary": "The barriers were compared with published measurements on 249 pairs, whatever face was measured and with a pair's two barriers related by its measured gap, and were 0.45 eV off for electrons and 0.53 for holes (root mean square), with the largest misses on wide gaps. Their differences between two substrates under one metal beat predicting none, though for electrons only narrowly without the gaps of over 5 eV, but those between two metals on one substrate didn't: they were 0.44 eV off against 0.38, though 70% of those measured at 0.2 eV or more had the right sign. The works were compared with those of 62 pairs, mostly from liquid drops on ceramics or glass and then raised by 28% (the median by which the solid metals' calculated surface energies exceed their liquids' measured surface tensions), and were 0.76 J/m² too high on average, most of all on nitrides, SiC and diamond, and their differences were worse than predicting none (1.04 against 0.54 J/m²). The dipole is unchecked. Where two metals' barriers were calculated to differ by 0.65 eV or more, the measured difference was typically a third of that, so a ranking of metals is the calculation's, and may not hold in real contacts. The 25 electron barriers that were calculated at 0.6 eV or less, with 1.5 eV or more for holes, were 0.5 eV too low on average. About a fifth of the library was added after this comparison: most of its magnets, ordered alloys and semimetals, every crystal of over 24 atoms, and those with Pr, Nd or a noble gas. Eleven electron barriers with those metals, seven of them Cr's, were then 0.77 eV off, or 0.43 without Cr on BN, which was 2.2 eV too low. Three more were stopped unfinished.", "properties": {"electron barrier": {"bar": "missed, with an error in a change of substrate of 0.63 eV, against a bar of 0.40 and 1.31 for predicting no change", "least_change_taken_as_resolved": "0.65 eV"}, "hole barrier": {"bar": "missed, with an error in a change of substrate of 0.80 eV, against a bar of 0.40 and 1.71 for predicting no change", "least_change_taken_as_resolved": "0.8 eV"}}, "failed": {"a barrier's change between two metals on one substrate": "an error of 0.44 eV, against a bar of 0.40 and 0.38 for predicting no change", "work of separation": "an error in a change of 1.04 J/m², against a bar of 0.45 and 0.54 for predicting no change"}}, "known_limit": "Against measurements of liquid metals on crystals with a gap, this method's works of separation did worse than predicting no change. They are those of ideal, clean faces, and can be many times the measured ones, above all on diamond, SiC and nitrides. Our DFT code often warns that a k-mesh, which is shifted off Γ, lacks the crystal's symmetry. For 107 bulk crystals with that warning, the HSE06 gaps were within 0.1 eV of VASP's. Its effect on the slabs is untested.", "warnings": ["r²SCAN makes chromium's moments several times too large, and its real order is a spin-density wave, so these values needn't be real chromium's.", "Chromium's calculated lattice constant is 2.3% over the measured one, so the strains aren't real chromium's.", "Nothing tests how far the two crystals would react in time, or whether this interface could be grown. Other faces, endings or oxygen contents can give very different values."], "caution": "Some of these results are doubtful; see the notes after them.", "substrate": {"formula": "Sr4P2O", "space_group": "I4/mmm", "lattice_lengths_A": [4.796, 4.796, 15.947], "face": "(001)", "cells_in_the_ending": 1, "outer_planes_before_relaxing": "Sr, P at 0.6 Å, Sr₂O at 2.8 Å", "on_the_relaxed_bare_face": "each element's outermost atom lies at a depth of 0.0 Å for Sr, 0.5 Å for P and 2.5 Å for O", "hse06_gap_eV": 1.91, "r2scan_rvv10_gap_without_spin_orbit_coupling_eV": 1.52, "spin_orbit_coupling_included": true, "bare_ionisation_energy_eV": 3.79, "bare_electron_affinity_eV": 1.88}, "film": {"formula": "Cr", "space_group": "Im-3m", "lattice_lengths_A": [2.951, 2.951, 2.951], "face": "(100)", "cells_in_the_ending": 1, "outer_planes_before_relaxing": "Cr, Cr at 1.5 Å, Cr at 3.0 Å", "space_group_note": "The group is that without the spins. The cell was relaxed in a magnetic order of lower symmetry.", "note": "The lattice lengths are the unstrained crystal's, and the bare levels the strained film's.", "bare_work_function_eV": 3.8}, "fit": "5 cells of Cr(100) on 2 of Sr₄P₂O(001), with [02-1] along [1-10], in 46.0 Å² and 82 atoms; the film is strained by +2.8% and +2.8% in the plane and −3.1% along its normal", "values": {"electron_barrier_eV": -0.07, "hole_barrier_eV": 1.98, "work_of_separation_J_per_m2": 0.9, "shortest_distance_across_A": 2.52, "interface_dipole_eV": 1.99}, "standard_errors": {"electron_barrier_eV": 0.2, "hole_barrier_eV": 0.2, "interface_dipole_eV": 0.2}, "definitions": {"electron_barrier_eV": "The substrate's conduction edge less the Fermi level.", "hole_barrier_eV": "The Fermi level less the substrate's valence edge.", "work_of_separation_J_per_m2": "The energy to part the interface into two relaxed slabs, with the film still strained.", "shortest_distance_across_A": "The shortest distance between an atom of the substrate and one of the film.", "interface_dipole_eV": "How far joining raises the film's levels against the substrate's, from where a common vacuum level puts them.", "standard_errors": "Rough allowances for tied endings, a field in a slab, charge in r²SCAN's bands or a semimetal's gap on the k-mesh. They aren't statistical, and leave out the method's own error."}, "search": ["the learned potential PET-MAD, with D3's dispersion, relaxed 32 placings, and has a work of separation of 1.19 J/m² for this one", "Sr₄P₂O ends, before relaxing and in one cell of its face, in Sr, P at 0.6 Å, Sr₂O at 2.8 Å", "Cr ends, before relaxing and in one cell of its face, in Cr, Cr at 1.5 Å, Cr at 3.0 Å", "the potential has no spin, and was given V in place of Cr", "in the search, magnetic Cr kept its bulk's structure throughout"], "other_endings": [], "bonding": "shortest distance across 2.52 Å (Cr–P, the film's atom first); contacts within 1.17 times their covalent radii and 0.7 Å of both atoms' shortest: Cr–P 10.9 per nm² at 2.52–2.82 Å, Cr–Sr 10.9 per nm² at 2.93–3.51 Å", "magnetism": ["bulk Cr is antiferromagnetic, with 2.7 µB on Cr, which came lowest from 3 collinear starts in VASP's r²SCAN before it was relaxed, by 293 meV for each magnetic atom; longer and non-collinear orders weren't tried, and the real crystal's may differ", "in our DFT code's spheres, which differ from VASP's, its magnetic atoms nearest the interface have 3.0 to 3.4 µB on Cr, against 3.4 µB on Cr at the bare face; inside the slab they have 2.6 to 2.7 µB on Cr", "Cr's cells are counted as magnetic ones, and its slab's moments needn't cancel", "with spins started as in the bulk, the joined cell has −0.1 µB, and its parts 0.0"], "moments_of_the_structures_atoms_bohr_magnetons": [-0.0, -0.0, -0.0, -0.0, -0.0, -0.0, -0.0, -0.0, -0.0, -0.0, -0.0, -0.0, -0.0, -0.0, -0.0, -0.01, -0.01, -0.02, 0.0, -0.11, 0.07, -0.0, -0.0, -0.0, -0.0, -0.0, -0.0, -0.0, -0.0, -0.0, -0.0, -0.0, -0.0, -0.0, -0.0, -0.0, -0.01, -0.01, -0.01, 0.0, -0.01, 0.07, -3.35, 2.74, -2.56, 2.67, -2.67, 2.71, -2.71, 3.11, -3.36, 2.74, -2.56, 2.67, -2.65, 2.71, -2.43, 3.1, -3.36, 2.74, -2.56, 2.65, -2.67, 2.67, -2.67, 3.41, -3.36, 2.74, -2.56, 2.67, -2.67, 2.71, -2.7, 3.11, -3.36, 2.74, -2.57, 2.67, -2.68, 2.7, -2.65, 3.04], "structure": {"cell_A": [[4.796, 4.796, 0.0], [-4.796, 4.796, 0.0], [0.0, 0.0, 48.0]], "symbols": "Sr P Sr Sr O P Sr Sr P Sr Sr O P Sr Sr P Sr Sr O P Sr Sr P Sr Sr O P Sr Sr P Sr Sr O P Sr Sr P Sr Sr O P Sr Cr Cr Cr Cr Cr Cr Cr Cr Cr Cr Cr Cr Cr Cr Cr Cr Cr Cr Cr Cr Cr Cr Cr Cr Cr Cr Cr Cr Cr Cr Cr Cr Cr Cr Cr Cr Cr Cr Cr Cr", "substrate_atoms": 42, "positions_from_the_learned_potential_A": [[0.0, 0.01, 6.98], [2.39, 2.39, 7.54], [-2.4, 4.8, 9.69], [-0.0, 2.4, 9.69], [-0.0, 9.59, 9.57], [2.4, 2.4, 11.9], [0.0, 0.0, 12.53], [2.4, 2.4, 14.93], [4.8, 4.8, 15.56], [0.0, 2.4, 17.72], [-2.4, 4.8, 17.72], [2.4, 2.4, 17.72], [0.0, 0.0, 19.87], [2.4, 2.4, 20.51], [0.0, 0.0, 22.9], [2.4, 2.4, 23.54], [-2.4, 4.66, 25.66], [0.04, 2.4, 25.52], [4.79, 4.8, 25.73], [2.87, 2.93, 29.85], [-0.01, 0.32, 28.41], [0.0, 4.81, 6.98], [2.39, 7.19, 7.54], [2.4, 4.8, 9.69], [-0.0, 7.19, 9.69], [-0.0, 4.79, 9.57], [-2.4, 2.4, 11.9], [0.0, 4.8, 12.53], [-2.4, 2.4, 14.93], [-0.0, 4.8, 15.56], [0.0, 7.19, 17.72], [2.4, 4.8, 17.72], [-2.4, 2.4, 17.72], [0.0, 4.8, 19.87], [-2.4, 2.4, 20.51], [0.0, 4.8, 22.9], [2.4, 7.19, 23.54], [2.39, 4.94, 25.65], [-0.09, 7.19, 25.87], [-0.0, 4.79, 25.72], [-2.34, 2.41, 27.91], [0.11, 4.42, 28.45], [-0.01, 3.89, 41.02], [-0.97, 5.81, 39.59], [-0.01, 3.89, 38.16], [-0.97, 5.81, 36.73], [-0.01, 3.89, 35.3], [-0.97, 5.81, 33.87], [-0.01, 3.89, 32.44], [-0.97, 5.81, 31.01], [2.87, 2.93, 41.02], [1.91, 4.85, 39.59], [2.87, 2.93, 38.16], [1.91, 4.85, 36.73], [2.87, 2.93, 35.3], [1.91, 4.85, 33.87], [2.87, 2.93, 32.44], [1.91, 4.85, 31.01], [-0.97, 1.01, 41.02], [-1.93, 2.93, 39.59], [-0.97, 1.01, 38.16], [-1.93, 2.93, 36.73], [-0.97, 1.01, 35.3], [-1.93, 2.93, 33.87], [-0.97, 1.01, 32.44], [-1.93, 2.93, 31.01], [-2.89, 4.85, 41.02], [0.95, 1.97, 39.59], [-2.89, 4.85, 38.16], [0.95, 1.97, 36.73], [-2.89, 4.85, 35.3], [0.95, 1.97, 33.87], [-2.89, 4.85, 32.44], [0.95, 1.97, 31.01], [0.95, 6.77, 41.02], [-0.01, 8.69, 39.59], [0.95, 6.77, 38.16], [-0.01, 8.69, 36.73], [0.95, 6.77, 35.3], [-0.01, 8.69, 33.87], [0.95, 6.77, 32.44], [-0.01, 8.69, 31.01]], "relaxed_positions_A": [[0.0, 0.01, 6.98], [2.39, 2.39, 7.54], [-2.4, 4.8, 9.69], [-0.0, 2.4, 9.69], [-0.0, 9.59, 9.57], [2.4, 2.4, 11.9], [0.0, 0.0, 12.53], [2.4, 2.4, 14.93], [4.8, 4.8, 15.56], [0.0, 2.4, 17.72], [-2.4, 4.8, 17.72], [2.4, 2.4, 17.72], [0.0, 0.0, 19.87], [2.4, 2.4, 20.51], [0.0, 0.0, 22.9], [2.4, 2.4, 23.54], [-2.4, 4.66, 25.63], [0.03, 2.41, 25.5], [4.79, 4.79, 25.61], [2.81, 2.8, 29.51], [0.07, 0.3, 28.49], [0.0, 4.81, 6.98], [2.39, 7.19, 7.54], [2.4, 4.8, 9.69], [-0.0, 7.19, 9.69], [-0.0, 4.79, 9.57], [-2.4, 2.4, 11.9], [0.0, 4.8, 12.53], [-2.4, 2.4, 14.93], [0.0, 4.8, 15.56], [0.0, 7.19, 17.72], [2.4, 4.8, 17.72], [-2.4, 2.4, 17.72], [0.0, 4.8, 19.87], [-2.4, 2.4, 20.51], [0.0, 4.8, 22.9], [2.4, 7.19, 23.54], [2.39, 4.96, 25.67], [-0.13, 7.2, 25.93], [0.0, 4.82, 25.6], [-2.27, 2.46, 27.86], [0.17, 4.42, 28.52], [-0.06, 3.76, 41.08], [-1.02, 5.68, 39.65], [-0.06, 3.76, 38.22], [-1.02, 5.68, 36.79], [-0.07, 3.76, 35.3], [-1.02, 5.67, 33.86], [-0.08, 3.76, 32.3], [-1.08, 5.74, 30.97], [2.82, 2.8, 41.08], [1.86, 4.72, 39.65], [2.82, 2.8, 38.22], [1.86, 4.72, 36.79], [2.82, 2.8, 35.31], [1.85, 4.72, 33.86], [2.81, 2.8, 32.39], [1.93, 4.69, 30.98], [-1.02, 0.88, 41.08], [-1.98, 2.8, 39.65], [-1.02, 0.88, 38.22], [-1.98, 2.8, 36.79], [-1.02, 0.89, 35.31], [-1.98, 2.8, 33.8], [-1.0, 0.89, 32.33], [-2.04, 2.74, 30.66], [-2.94, 4.72, 41.08], [0.9, 1.84, 39.65], [-2.94, 4.72, 38.22], [0.9, 1.84, 36.79], [-2.94, 4.71, 35.31], [0.89, 1.84, 33.85], [-2.95, 4.7, 32.32], [0.95, 1.89, 30.96], [0.9, 6.64, 41.08], [-0.06, 8.56, 39.65], [0.9, 6.64, 38.22], [-0.06, 8.56, 36.79], [0.9, 6.64, 35.31], [-0.05, 8.56, 33.88], [0.91, 6.62, 32.36], [-0.11, 8.46, 31.04]], "largest_force_eV_per_A": 0.068}, "notes_on_the_results": {"warnings": ["The Fermi level has reached r²SCAN's own conduction band, whose carriers hold it back, so the barriers are less sure. The edges are read just behind the relaxed atoms.", "A negative barrier's size isn't reliable, since the edges were corrected after the charge had settled, and the k-mesh misses the band's extremum. It means that there is little or no barrier, and that the other is about the gap.", "The joined cell has rearranged, moving an atom of P in Sr₄P₂O by 1.8 Å, and another search could end elsewhere."]}, "run_times": ["structure search with the learned potential PET-MAD and D3 (82 atoms): 117 s on 16 vCPUs (AMD EPYC).", "r²SCAN+rVV10 potentials and edges of a bulk crystal in our DFT code (7 atoms): 6 s on 16 vCPUs (AMD EPYC).", "HSE06 band edges of a bulk crystal in our DFT code (7 atoms): 9 s on 16 vCPUs (AMD EPYC).", "r²SCAN+rVV10 relaxation of a slab in our DFT code, 3 runs (40 to 82 atoms): 75 to 1,540 s each on 16 vCPUs (AMD EPYC, Intel Xeon).", "r²SCAN+rVV10 single point of a slab in our DFT code (82 atoms): 409 s on 60 vCPUs (Intel Xeon).", "r²SCAN+rVV10 single point of a slab in our DFT code, 2 runs (40 to 42 atoms): 37 to 69 s each on 16 vCPUs (AMD EPYC)."]}